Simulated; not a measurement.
{"formula": "LaBO3", "space_group": "P2_1/m", "property": "self-trapping of a carrier as a small polaron", "of": {"carrier": "electron"}, "method": {"name": "r²SCAN supercell at one k-point, searched from several distortions in PBEsol, with the carrier's self-interaction avoided by taking its energy from an orbital of the distorted, neutral cell and its forces from a run with a twentieth of it, and corrected for the cell's size", "program": "VASP 6.6.1, with our DFT code for the permittivities, and pydefect 0.10.1 for the correction", "known_error": "In 34 cases in oxides and halides, of which only three were free holes, it agreed with measurement on whether a carrier traps itself."}, "notes": ["The remaining notes are on the crystal's structure and ground state.", "A real form can lie above another if it is made at high pressure or temperature. DFT can also misrank two forms, as r²SCAN puts rutile above anatase, and hcp Co above bcc.", "The gap in r²SCAN is typically 20 to 30% too narrow, by our tests."], "caution": "Some of these results are doubtful; see the notes after them.", "values": {"trapping_energy_eV": null}, "structure": {"cell": {"a": 4.188, "b": 5.09, "c": 6.339, "beta": 107.87}, "sites": [["La", "2e", 0.12, 0.25, 0.2756], ["B", "2e", 0.4974, 0.25, 0.753], ["O", "2e", 0.8264, 0.25, 0.8836], ["O", "4f", 0.3421, 0.0173, 0.6721]], "relaxed_in": "r²SCAN", "starting_structure": "a measured one from the Crystallography Open Database"}, "ground_state": {"method": "r²SCAN", "program": "our DFT code", "energy_above_hull_meV_per_atom": 16, "magnetic_order": "none"}, "notes_on_the_results": {"notes": ["The supercell has 60 atoms, and its images lie 10.0 Å apart. In that cell, at one mean-value k-point, away from Γ, VASP relaxed two starting distortions with PBEsol, and then with r²SCAN the lowest that stayed localised. In r²SCAN, at that k-point, the undistorted cell's lowest empty orbital is 90% on La and 6% on B, counting only what lies within spheres about the atoms, which would miss much of it if it is s-like. The electron's level is the energy of the lowest empty orbital of the distorted, neutral cell.", "Self-trapping energy: not settled, since the electron is bound by 0.63 eV on La, whose empty 4f levels r²SCAN puts too low, so neither the site nor the energy can be trusted.", "In the lowest state whose relaxation finished in r²SCAN, the electron traps itself and gains 0.63 eV over a free one at the conduction-band bottom, and its level lies 1.73 eV below that edge. These numbers, and the structure below, are only for information and may be wrong.", "97% of its orbital is on one La. The La's 9 bonds to O, of 2.41 to 2.77 Å, lengthen by between 0.07 and 0.16 Å.", "These energies already include pydefect's correction for the cell's small size, mostly for the ions' polarisation beyond it. It lowers the electron's energy by 0.48 eV and deepens its level by 0.95 eV, but those parts depend on the supercell. The correction uses a high-frequency permittivity of 3.2 to 3.7 by axis, and a static permittivity of 11.9 to 17.5 by axis.", "The remaining notes are on the crystal's structure and ground state.", "The crystal lies 16 meV per atom above another structure of this formula, a measured one (COD 2208746) in space group Pnma."]}, "run_times": {"this_property": ["Our DFT code, r²SCAN single point (10 atoms, 72 k-points): 7 s on 4 vCPUs (AMD EPYC).", "Our DFT code, r²SCAN DFPT Γ-point phonons, permittivity and Born charges with their ground state (10 atoms, 72 k-points, further k-points of its own for the field's response): 13 s on 16 vCPUs (AMD EPYC).", "pydefect, finite-size charge corrections, 4 runs: 4 to 6 s each on 4 vCPUs (AMD EPYC), summing to 19 s."]}}